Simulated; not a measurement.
{"formula": "Co2FePaO6", "space_group": "R3", "property": "magnetic ordering temperature, exchange couplings and magnons", "method": {"name": "r²SCAN linear response, with a classical Monte Carlo", "program": "The DFT code and UppASD 6.0.2"}, "notes": ["These values belong to the calculated collinear order, which may well not be the real one, and another order would have others.", "The spins are turned slightly, with all the electrons free to relax, and the energy is mapped on E = −Σ J e·e over pairs of unit vectors, so a positive J favours parallel spins.", "The response leaves out the U with which the crystal was relaxed.", "The model leaves out anisotropy, which can hold a collinear order against a small gain.", "The Curie–Weiss temperature is much rougher than an ordering temperature, and can have the wrong sign where couplings compete.", "A coupling's neighbours are the number of such pairs that an atom of its first site has, on average.", "An element's sites are numbered as they come in the structure.", "The values leave out spin–orbit coupling.", "The remaining notes are on the crystal's structure and ground state.", "Few compounds of Pa have been made, so a missing competing phase is likelier than usual.", "In our tests on oxides, the gap in r²SCAN with a U missed measured ones by 0.5 eV on average, and was about as often too wide as too narrow.", "r²SCAN+U can choose the wrong magnetic order, or give one to a crystal that really has none."], "caution": "Some of these results are doubtful; see the notes after them.", "values": {"curie_temperature_K": null, "mean_field_temperature_K": null, "curie_weiss_temperature_K": -124, "model_keeps_the_order": false, "magnon_bandwidth_meV": null, "mean_spins_with_what_they_induce_μB": {"Co1": 2.97, "Co2": 2.87, "Fe": 4.9}, "chief_couplings": [{"pair": "Co2–Fe", "distance_Å": 2.99, "neighbours": 1, "spins": "opposed", "J_meV": 8.9}, {"pair": "Co2–Fe", "distance_Å": 3.54, "neighbours": 3, "spins": "opposed", "J_meV": -13.8}, {"pair": "Co1–Fe", "distance_Å": 3.14, "neighbours": 3, "spins": "parallel", "J_meV": 3.2}, {"pair": "Co1–Fe", "distance_Å": 4.12, "neighbours": 1, "spins": "parallel", "J_meV": -0.7}, {"pair": "Co1–Co2", "distance_Å": 3.86, "neighbours": 3, "spins": "opposed", "J_meV": -5.2}, {"pair": "Co1–Co2", "distance_Å": 3.91, "neighbours": 3, "spins": "opposed", "J_meV": -2.8}, {"pair": "Fe–Fe", "distance_Å": 5.67, "neighbours": 6, "spins": "parallel", "J_meV": -0.8}]}, "structure": {"cell": {"a": 5.313, "c": 14.295}, "sites": [["Co", "3a", 0, 0, 0], ["Co", "3a", 0, 0, 0.5029], ["Fe", "3a", 0, 0, 0.7121], ["Pa", "3a", 0, 0, 0.213], ["O", "9b", 0.0363, 0.3797, 0.2799], ["O", "9b", 0.0261, 0.6789, 0.7765]], "relaxed_in": "r²SCAN+U (U = 2.3 eV on Co and 2.5 eV on Fe)", "starting_structure": "a calculated one from the Alexandria database"}, "ground_state": {"method": "r²SCAN+U", "program": "dft", "energy_above_hull_meV_per_atom": 70, "magnetic_order": "ferrimagnetic"}, "notes_on_the_results": {"notes": ["In this calculation it is an insulator. The moments on Pa (0.15 μB), O1 (0.11 μB) and O2 (0.12 μB) count as induced, and not as spins. Induced moments are by Hirshfeld's partitioning.", "All of one atom's couplings add up to: Co1 +32.5, Co2 +58.1, Fe +32.8 meV. In such a sum each counts as positive where it favours this order. The model fades them out between 7 and 14 Å, and each sum is of the faded ones, though the chief couplings are given whole. In the model, parallel spins lie 38 meV per spin above this order, with the structure held.", "Cooled in UppASD, the model ends in a spiral or canted state, 1.3 meV per spin below this order. That gain is 6.1% of the cooled state's energy. In that state the Co2–Fe pairs at 2.99 Å that are opposed in this order have a mean cosine of +0.23, and the Co1–Co2 pairs at 3.86 Å that are opposed in this order have a mean cosine of −0.55.", "In a classical Monte Carlo (UppASD) the cooled state orders at 118 K, against 208 K in mean field. Since that state isn't the collinear order that was calculated, neither of its temperatures is given as a value. Couplings from small turns may not hold so far from the calculated order, so they suggest only that turning some spins would lower it. In a ferrimagnet the Curie–Weiss temperature describes only the susceptibility far above the transition, and says little about the transition itself.", "The response is on a k-mesh of 245 points, with a smearing of 0.05 eV.", "With the same couplings, quantum spins that all had one S would have mean-field and Curie–Weiss temperatures (S + 1)/S times as large as these classical ones. But the model's moments differ in size, and if the real spins do too, no such factor holds.", "For Cr, Mn, Fe and Ni, r²SCAN's couplings are usually too strong (judging by Alaei et al., arXiv:2504.15764). Classical spins order too low, which partly hides that in the temperature."]}, "run_times": {"this_property": ["r²SCAN single point (10 atoms, 5×5×5 k-mesh, spin-polarised, light settings): 18 s on 4 vCPUs (Intel Xeon).", "r²SCAN single point with exchange couplings (10 atoms, 245 k-points, spin-polarised): 7.4 min on 4 vCPUs (Intel Xeon).", "UppASD, classical Heisenberg Monte Carlo temperature scan with the model's ground state (3 spins and 423 couplings per cell, supercells of some thousands of spins): 2.6 min on 2 vCPUs (AMD EPYC).", "Together these used 36 vCPU-minutes."]}}